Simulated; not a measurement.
{"formula": "TiNb2B4", "space_group": "Immm", "property": "relaxed structure and formation energy", "method": {"name": "r²SCAN", "program": "dft", "known_error": "On alloys and other crystals with few anions or none in our tests, it missed measured formation enthalpies by 0.05 eV per atom and volumes by 1.5% on average. Its competing phases and elements may have used any of our builds. Put on one zero, their energies agreed within 0.13 meV per atom in nine of ten, but about one magnetic run in fifty ended in another state."}, "notes": ["A learned potential took the relaxation's first steps, and DFT finished it. No distortion of lower symmetry was looked for, except any that an order of spins or orbitals brings, so the crystal may be unstable against one.", "The hull is built from a list of measured and predicted phases of these elements, in the same method. Most of those were relaxed by a learned potential and then loosely by DFT, which in a few left the potential's cell as it was.", "In our tests the cohesive energies of 22 transition metals missed by 0.4 eV per atom on average, and a compound carries its elements' errors in proportion.", "The states at the Fermi level are averaged over about 0.1 eV.", "A label such as B1 counts that element's sites, in the structure's order.", "The formation energy is relative to ω-Ti (lower in r²SCAN than its usual form), bcc Nb and α-rhombohedral B.", "Our list of phases has no other structure of this formula, so none was compared."], "structure": {"cell": {"a": 3.109, "b": 3.281, "c": 13.988}, "sites": [["Ti", "2a", 0, 0, 0], ["Nb", "4j", 0.5, 0, 0.1844], ["B", "4i", 0, 0, 0.4377], ["B", "4j", 0.5, 0, 0.3706]], "relaxed_in": "r²SCAN", "before_relaxation": {"source": "a calculated one from the Open Quantum Materials Database", "space_group": "Immm", "cell": {"a": 3.116, "b": 3.291, "c": 14.021}, "sites": [["Ti", "2a", 0, 0, 0], ["Nb", "4j", 0.5, 0, 0.1842], ["B", "4i", 0, 0, 0.4378], ["B", "4j", 0.5, 0, 0.371]]}}, "values": {"formation_energy_eV_per_atom": -0.946, "energy_above_hull_meV_per_atom": 18, "cohesive_energy_eV_per_atom": 6.99, "band_gap_eV": 0.0, "states_at_fermi_level_per_eV_per_atom": 0.18, "unenhanced_sommerfeld_coefficient_mJ_per_K2_per_mol_of_atoms": 0.43, "density_g_per_cm3": 6.45, "volume_Å3_per_atom": 10.19, "magnetic_order": "none", "dimensions_of_bonding": 3, "is_polar": false, "nearest_neighbours_Å": {"B–B": 1.74, "Nb–B": 2.37, "Ti–B": 2.42}, "neighbours": {"Ti": "12 B (8 at 2.42 and 4 at 2.44 Å), 4 Nb at 3.01 Å and 4 Ti (2 at 3.11 and 2 at 3.28 Å)", "Nb": "7 B (2 at 2.37, 4 at 2.39 and 1 at 2.61 Å), 8 Nb (4 at 2.91, 2 at 3.11 and 2 at 3.28 Å) and 2 Ti at 3.01 Å", "B1": "3 B (1 at 1.74 and 2 at 1.82 Å), 2 Nb at 2.37 Å and 4 Ti at 2.42 Å", "B2": "2 B at 1.82 Å (118° apart), 5 Nb (4 at 2.39 and 1 at 2.61 Å) and 2 Ti at 2.44 Å"}, "lowest_mixture_of_other_formulas": [{"formula": "NbB", "space_group": "Cmcm", "share_of_atoms": 0.571, "formation_energy_eV_per_atom": -0.851, "structure_is_from": "the Materials Project"}, {"formula": "TiB2", "space_group": "P6/mmm", "share_of_atoms": 0.429, "formation_energy_eV_per_atom": -1.115, "structure_is_from": "the Materials Project"}], "energy_above_that_mixture_meV_per_atom": 18}, "notes_on_the_results": {"notes": ["The relaxed crystal is itself among the listed phases, one from OQMD.", "No lower state came from starting with parallel spins.", "Its electrons could fill whole bands, but these overlap the next by at least 1.77 eV."]}, "run_times": {"relaxation_and_ground_state": ["The learned potential PET-MAD, first guess at the structure, which DFT may not use (7 atoms): 11 s on 4 vCPUs (AMD EPYC).", "r²SCAN single point, 5 runs (7 atoms): from 4 s (480 k-points, light settings) to 23 s (480 k-points, spin-polarised, light settings) on 4 vCPUs, summing to 50 s.", "r²SCAN relaxation (7 atoms, 512 k-points, 6 steps): 14 s on 4 vCPUs (Intel Xeon).", "r²SCAN relaxation (7 atoms, 1,296 k-points, 4 steps): 8 s on 16 vCPUs (AMD EPYC).", "r²SCAN single point with band energies (7 atoms, 640 k-points, bands at 512 k-points): 14 s on 4 vCPUs (Intel Xeon 6975P-C).", "Together these used 8.1 vCPU-minutes."]}}